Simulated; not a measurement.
{"formula": "LaIrGe2", "space_group": "Immm", "property": "plasma frequency and Fermi velocity", "method": {"name": "r²SCAN", "program": "The DFT code and BoltzTraP2 26.3.1", "known_error": "In our tests on 28 metals, its plasma frequencies missed the measured ones by 13% in the median and were mostly too high, most of all in the magnets Fe and FeSn, at 1.7 and 2.6 times the measured."}, "notes": ["BoltzTraP2 interpolated the bands from 793 irreducible k-points. The sums over the Fermi surface are at 300 K, without spin–orbit coupling. The plasma frequency is Drude's, unscreened. All electrons are taken to have one mean free path λ, which isn't calculated. Correlations that make electrons heavier are left out."], "structure": {"cell": {"a": 4.455, "b": 9.033, "c": 16.316}, "sites": [["La", "4g", 0, 0.2418, 0], ["La", "4i", 0, 0, 0.2082], ["Ir", "8l", 0, 0.2461, 0.3533], ["Ge", "4i", 0, 0, 0.4216], ["Ge", "4j", 0.5, 0, 0.0775], ["Ge", "8l", 0, 0.3442, 0.198]], "relaxed_in": "r²SCAN", "starting_structure": "a calculated one from the Alexandria database"}, "values": {"plasma_frequency_eV": 2.85, "rms_fermi_velocity_1e5_m_per_s": 3.8, "resistivity_times_mean_free_path_1e-16_ohm_m2": 25.7, "lowest_plasma_frequency_eV": 1.97, "highest_plasma_frequency_eV": 4.02, "resistivity_times_mean_free_path_along_best_axis_1e-16_ohm_m2": 13.7, "resistivity_times_mean_free_path_along_worst_axis_1e-16_ohm_m2": 46.1}, "ground_state": {"method": "r²SCAN", "program": "dft", "energy_above_hull_meV_per_atom": 28, "magnetic_order": "none"}, "notes_on_the_results": {"notes": ["The plasma frequency is 4.02 eV along a, 2.08 along c and 1.97 along b, with a root mean square of 2.85. On their own k-mesh, these sums have 0.44 states per eV and atom at the Fermi level.", "The resistivity times λ is 13.7 × 10⁻¹⁶ Ω m² along a, 45.3 along c and 46.1 along b, with a harmonic mean of 25.7.", "The remaining notes are on the crystal's structure and ground state.", "The crystal lies 28 meV per atom above another structure of this formula, one built by analogy with a form of LaRhGe₂, in space group Cmcm."]}, "run_times": {"this_property": ["r²SCAN single point with band energies, 7 runs (16 atoms, 135 k-points): from 21 s (bands at 48 k-points) to 1.7 min (bands at 320 k-points) on 16 vCPUs (Intel Xeon), summing to 7.0 min.", "BoltzTraP2, band interpolation and Boltzmann transport, 4 runs (16 atoms, 7 bands): from 3 s (290 irreducible k-points) to 6 s (793 irreducible k-points) on 4 vCPUs (AMD EPYC), summing to 17 s.", "Together these used 1.9 vCPU-hours."]}}